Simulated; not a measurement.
{"formula": "V3WO4(PO4)4", "space_group": "P2", "property": "band gap", "method": {"name": "HSE06, without phonons or spin–orbit coupling", "program": "dft", "known_error": "In our tests HSE06 and r²SCAN disagreed on which magnets are half-metals, as on Co₂MnSi and Co₂FeSi, and we have no test of one spin's gap against measurement."}, "notes": ["HSE06 exaggerates a metal's splitting of the spins, and can make a half-metal of one that really has no such gap, or no moments.", "The calculation keeps the crystal's symmetry, so it could miss a gap that needs orbitals or charges to order, or atoms to pair.", "The remaining notes are on the crystal's structure and ground state.", "r²SCAN+U+rVV10 can choose the wrong magnetic order, or give one to a crystal that really has none.", "A U can give moments to a compound with one d electron that really has none, as it does the metal SrVO₃, and VO₂, whose ions really pair."], "caution": "The crystal's structure or ground state is in some doubt; see the notes after the results.", "values": {"band_gap_eV": 0.0, "gap_of_one_spin_eV": 3.59, "sizes_of_the_largest_moments_within_atomic_spheres_μB": {"V": 0.39}}, "structure": {"cell": {"a": 6.087, "b": 4.145, "c": 12.179, "beta": 90}, "sites": [["V", "1a", 0, 0, 0], ["V", "2e", 0.5004, 0.4032, 0.2467], ["W", "1b", 0, 0.9993, 0.5], ["P", "1c", 0.5, 0.705, 0], ["P", "1d", 0.5, 0.6893, 0.5], ["P", "2e", 0.0027, 0.6967, 0.2461], ["O", "1a", 0, 0.3806, 0], ["O", "1b", 0, 0.4149, 0.5], ["O", "2e", 0.0483, 0.9182, 0.6508], ["O", "2e", 0.0523, 0.9205, 0.1504], ["O", "2e", 0.1966, 0.4909, 0.776], ["O", "2e", 0.1991, 0.4949, 0.2792], ["O", "2e", 0.2988, 0.9171, 0.975], ["O", "2e", 0.3038, 0.9204, 0.4748], ["O", "2e", 0.4434, 0.4917, 0.599], ["O", "2e", 0.4461, 0.4933, 0.0988], ["O", "2e", 0.5003, 0.0206, 0.2495]], "relaxed_in": "r²SCAN+U+rVV10 (U = 1 eV on V and 3 eV on W)", "starting_structure": "a calculated one from the Materials Project"}, "ground_state": {"method": "r²SCAN+U+rVV10", "program": "dft", "energy_above_hull_meV_per_atom": 8, "band_gap_eV": 0.0, "band_gap_with_spin_orbit_eV": 0.0, "magnetic_order": "ferromagnetic", "kind_of_order_is_decided_in_this_method": false}, "notes_on_the_results": {"notes": ["It is a half-metal in HSE06: the minority spin has a gap of 3.59 eV, with the Fermi level about 2.4 eV above the gap's lower edge.", "In r²SCAN+U+rVV10 it is a half-metal too.", "The remaining notes are on the crystal's structure and ground state.", "The magnetic order is undecided, since the lowest states are too close to rank with confidence.", "The ground state's Fermi level lies less than 0.1 eV above a gap of about 1.8 eV, with 1 electron between them for every 28 atoms, and less than 0.1 eV below a gap of about 0.4 eV, with 1 hole between them for every 28 atoms. A functional without exact exchange, or a high symmetry, can spread out a carrier that the real crystal traps.", "The crystal comes out as a metal with its U, which suits insulators: a U favours moments, and an order of charges or orbitals that would open a gap can be missed."]}, "run_times": {"this_property": ["HSE06 single point with band energies (28 atoms, 70 k-points, bands at 11 k-points, spin-polarised): 23 min on 16 vCPUs (AMD EPYC).", "HSE06 single point with band energies (28 atoms, 70 k-points, bands at 11 k-points, spin-polarised): 11 min on 32 vCPUs (AMD EPYC).", "PBEsol+U single point, 2 runs (28 atoms, 8 k-points, spin-polarised): 20 to 22 s each on 4 vCPUs (AMD EPYC).", "PBEsol+U search for the lowest filling of the orbitals (28 atoms, 8 k-points, spin-polarised, light settings): 1.8 min on 4 vCPUs (AMD EPYC).", "Together these used 12 vCPU-hours."]}}